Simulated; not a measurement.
{"formula": "VTe2", "space_group": "C2/m", "property": "barrier to an atom's migration", "of": {"atom": "Te", "mechanism": "vacancy", "path": "the easiest"}, "method": {"name": "a search for hops in the learned potential PET-OMat, which gave no path to be calculated in r²SCAN+rVV10", "program": "UPET 0.3.1 and ASE 3.30", "known_error": "Nonmetals' vacancies in metals weren't tested against measurements, but plain r²SCAN missed 15 measured barriers of other vacancies by 0.12 eV on average; none of those tests was on a magnet."}, "notes": ["Within one search, any second potential only recalculates the energies, with no atom moved, and its figures aren't given here.", "The values leave out spin–orbit coupling.", "The remaining notes are on the crystal's structure and ground state.", "r²SCAN+rVV10 can give a metal moments that are too large, or that the real one lacks, and can choose the wrong order.", "r²SCAN's large moments on V made several metals' volumes over 5% too large in our tests."], "caution": "Some of these results are doubtful; see the notes after them.", "values": {"barrier_eV": null}, "structure": {"cell": {"a": 6.256, "b": 3.823, "c": 6.493, "beta": 90.73}, "sites": [["V", "2a", 0, 0, 0], ["Te", "4i", 0.3335, 0, 0.7443]], "relaxed_in": "r²SCAN+rVV10", "starting_structure": "a calculated one from the Materials Project"}, "ground_state": {"method": "r²SCAN+rVV10", "program": "dft", "energy_above_hull_meV_per_atom": 99, "magnetic_order": "ferromagnetic", "kind_of_order_is_decided_in_this_method": false}, "notes_on_the_results": {"notes": ["No barrier is given, since the perfect crystal is unstable in the learned potential PET-OMat: relaxed from small random shifts, its atoms end up to 0.3 Å from their sites, and its energy falls by 14 meV per atom, which is too far for the search to follow hops between those sites. That rests on structures that the potential relaxed and DFT didn't.", "The remaining notes are on the crystal's structure and ground state.", "The crystal's relaxation began in space group P-3m1 with 3 atoms in the primitive cell, and didn't keep that symmetry.", "The crystal lies 99 meV per atom above another structure of this formula, one built by analogy with a form of MnTe₂, in space group Pa-3.", "The magnetic order is undecided, since the lowest states are too close to rank with confidence."]}, "run_times": {"this_property": ["The learned potential PET-OMat, relaxations and nudged elastic bands for a vacancy's hops, unfinished (47 atoms): 16 s on 16 vCPUs (AMD EPYC)."]}}